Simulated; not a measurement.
{"formula": "Ti2CoIr2CuIn2", "space_group": "P-4m2", "property": "magnetic moments under pressure", "method": {"name": "r²SCAN, from cells of slightly less and more volume with the shape and atoms relaxed, at 0 K", "program": "dft", "known_error": "In our tests of r²SCAN on three strongly magnetic metals, the net moment's fall with pressure was within 12% of the measured one in two of them, but three times too small in YFe₂, and in 29 crystals whose d ln m/d ln V was 1 or more, another meta-GGA found no magnetic order in half, and typically differed by a factor of two in the rest."}, "notes": ["The values leave out spin–orbit coupling.", "The remaining notes are on the crystal's structure and ground state.", "r²SCAN puts the magnetic metals Cr, Fe and Co too low in energy beside many of their compounds, so one that has been made can seem unstable, most of all where that element is among its competing phases.", "r²SCAN can give a metal moments that are too large, or that the real one lacks, and can choose the wrong order."], "structure": {"cell": {"a": 4.416, "c": 6.28}, "sites": [["Ti", "2g", 0, 0.5, 0.2432], ["Co", "1a", 0, 0, 0], ["Ir", "1b", 0.5, 0.5, 0], ["Ir", "1d", 0, 0, 0.5], ["Cu", "1c", 0.5, 0.5, 0.5], ["In", "2g", 0, 0.5, 0.7489]], "relaxed_in": "r²SCAN", "starting_structure": "a calculated one from the Open Quantum Materials Database"}, "values": {"log_moment_slope_with_log_volume": 0.81, "hydrostatic_bulk_modulus_GPa": 181}, "ground_state": {"method": "r²SCAN", "program": "dft", "energy_above_hull_meV_per_atom": 54, "magnetic_order": "antiferromagnetic"}, "notes_on_the_results": {"notes": ["With 2% less and more volume (steps of 0.02 in ln V), and the shape and atoms relaxed, in the same magnetic order, the pressure changes by +3.79 and −3.45 GPa, which is a bulk modulus of 181 GPa. Each 1% of volume changes a by 0.33% and c by 0.35%.", "The integral of the spin density's size, which is 0.28 μB per atom, changes by −1.64% when squeezed and by +1.59% when stretched, so d ln m/d ln V is 0.81."]}, "run_times": {"this_property": ["r²SCAN relaxation in a fixed cell, 5 runs (16 atoms, 360 k-points, spin-polarised): from 34 s (1 step) to 2.2 min (3 steps) on 16 vCPUs, summing to 6.3 min."]}}